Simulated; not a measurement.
{"formula": "Mg2HfS4", "space_group": "P4_122", "property": "relaxed structure and formation energy", "method": {"name": "r²SCAN", "program": "dft", "known_error": "On compounds other than oxides and halides in our tests, it missed measured formation enthalpies by 0.06 eV per atom and volumes by 1.6% on average. Its competing phases and elements may have used any of our builds. Put on one zero, their energies agreed within 0.13 meV per atom in nine of ten, but about one magnetic run in fifty ended in another state."}, "notes": ["A learned potential took the relaxation's first steps, and DFT finished it. No distortion of lower symmetry was looked for, except any that an order of spins or orbitals brings, so the crystal may be unstable against one.", "The values with spin–orbit coupling rest on a further run, with no atom moved. All the others leave it out.", "The hull is built from a list of measured and predicted phases of these elements, in the same method. Most of those were relaxed by a learned potential and then loosely by DFT, which in a few left the potential's cell as it was.", "In our tests the cohesive energies of 22 transition metals missed by 0.4 eV per atom on average, and a compound carries its elements' errors in proportion.", "A label such as Mg1 counts that element's sites, in the structure's order.", "The formation energy is relative to hcp Mg, hcp Hf and orthorhombic S₈.", "Our list of phases has no other structure of this formula, so none was compared.", "The gap in r²SCAN is typically 20 to 30% too narrow, by our tests."], "structure": {"cell": {"a": 7.537, "c": 10.571}, "sites": [["Mg", "4a", 0, 0.2467, 0], ["Mg", "4c", 0.2493, 0.2493, 0.375], ["Hf", "4b", 0.5, 0.238, 0], ["S", "8d", 0.0178, 0.2537, 0.7546], ["S", "8d", 0.2569, 0.4846, 0.9907]], "relaxed_in": "r²SCAN", "before_relaxation": {"source": "a calculated one from the Alexandria database", "space_group": "P4_122", "cell": {"a": 7.574, "c": 10.6}, "sites": [["Mg", "4a", 0, 0.2481, 0], ["Mg", "4c", 0.249, 0.249, 0.375], ["Hf", "4b", 0.5, 0.2382, 0], ["S", "8d", 0.0189, 0.2539, 0.7544], ["S", "8d", 0.2577, 0.4846, 0.9906]]}}, "values": {"formation_energy_eV_per_atom": -1.715, "energy_above_hull_meV_per_atom": 17, "cohesive_energy_eV_per_atom": 4.8, "band_gap_eV": 2.14, "gap_is_direct": true, "least_direct_gap_eV": 2.14, "density_g_per_cm3": 3.93, "volume_Å3_per_atom": 21.44, "magnetic_order": "none", "formation_energy_with_spin_orbit_eV_per_atom": -1.714, "band_gap_with_spin_orbit_eV": 2.1, "least_direct_gap_with_spin_orbit_eV": 2.1, "dimensions_of_bonding": 3, "is_polar": false, "nearest_neighbours_Å": {"Mg–S": 2.43, "Hf–S": 2.49}, "neighbours": {"Mg1": "6 S (2 at 2.58, 2 at 2.60 and 2 at 2.64 Å) [MgS₆ octahedron, angles 85 to 96°]", "Mg2": "4 S (2 at 2.43 and 2 at 2.46 Å) [MgS₄ tetrahedron]", "Hf": "6 S (2 at 2.49, 2 at 2.55 and 2 at 2.61 Å) [HfS₆ octahedron, angles 84 to 96°]", "S1": "3 Mg (1 at 2.43, 1 at 2.58 and 1 at 2.60 Å) and 1 Hf at 2.49 Å", "S2": "2 Mg at 2.46 and 2.64 Å and 2 Hf at 2.55 and 2.61 Å"}, "shortest_distances_of_other_pairs_Å": {"Mg–Hf": 3.72, "Mg–Mg": 3.73, "Hf–Hf": 3.85}, "lowest_mixture_of_other_formulas": [{"formula": "MgS", "space_group": "Fm-3m", "share_of_atoms": 0.571, "formation_energy_eV_per_atom": -1.677, "structure_is_from": "the Materials Project"}, {"formula": "HfS2", "space_group": "P-3m1", "share_of_atoms": 0.429, "formation_energy_eV_per_atom": -1.804, "structure_is_from": "the Materials Project"}], "energy_above_that_mixture_meV_per_atom": 17}, "notes_on_the_results": {"notes": ["Through its 6 S, Mg1 shares edges with 2 Mg and 4 Hf, and corners with 6 Mg (Mg–S–Mg 121 to 122°). Through its 4 S, Mg2 shares corners with 6 Mg (Mg–S–Mg 121 to 122°) and 6 Hf. Through its 6 S, Hf shares edges with 4 Mg and 2 Hf, and corners with 6 Mg.", "No moments survive from a start with parallel spins.", "The band gap is direct, at Γ."]}, "run_times": {"relaxation_and_ground_state": ["The learned potential PET-MAD, first guess at the structure, which DFT may not use (28 atoms): 15 s on 4 vCPUs (AMD EPYC).", "r²SCAN single point, 3 runs (28 atoms): from 18 s (18 k-points) to 60 s (3×3×3 k-mesh, spin-polarised) on 4 vCPUs (AMD EPYC), summing to 2.2 min.", "r²SCAN relaxation (28 atoms, 3×3×3 k-mesh, 5 steps): 14 s on 16 vCPUs (AMD EPYC).", "r²SCAN single point with band energies (28 atoms, 3×3×3 k-mesh, bands at 29 k-points): 18 s on 16 vCPUs (AMD EPYC).", "r²SCAN single point with band energies (28 atoms, 3×3×3 k-mesh, bands at 3 k-points): 23 s on 4 vCPUs (AMD EPYC).", "r²SCAN+SOC single point with band energies (28 atoms, 18 k-points, bands at 9 k-points): 35 s on 16 vCPUs (AMD EPYC).", "Together these used 29 vCPU-minutes."]}}